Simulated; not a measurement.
{"formula": "LaAgIn6", "space_group": "Cmmm", "property": "electric field gradients and quadrupole couplings", "method": {"name": "r²SCAN", "program": "dft", "known_error": "In our tests on 74 crystals, 83 quadrupole couplings of various elements lay typically 10% from the measured ones, and within 25% four times in five, though small ones can be far off."}, "notes": ["The gradients are for atoms at rest. Vzz is the tensor's principal value of largest size. A coupling is the size of eQVzz/h, for the isotope's tabulated quadrupole moment Q (Stone, IAEA, INDC(NDS)-0833, 2021). A site's number counts its element's sites in the structure's order.", "Spin–orbit coupling is left out, which can move the gradients at and beside In. In our tests it moved some heavy elements' by next to nothing, and Bi's in Bi₂Se₃ by over half."], "caution": "Some of these results are doubtful; see the notes after them.", "structure": {"cell": {"a": 7.716, "b": 11.065, "c": 4.846}, "sites": [["La", "2a", 0, 0, 0], ["Ag", "2b", 0.5, 0, 0], ["In", "4e", 0.25, 0.25, 0], ["In", "4h", 0.3038, 0, 0.5], ["In", "4j", 0, 0.2158, 0.5]], "relaxed_in": "r²SCAN", "starting_structure": "a calculated one from the Alexandria database"}, "values": {"sites": {"La": {"Vzz_1e21_V_per_m2": 2.63, "asymmetry": 0.46, "isotope": "139La", "quadrupole_coupling_size_MHz": 13.1, "highest_NQR_line_MHz": 2.75}, "Ag": {"Vzz_1e21_V_per_m2": 7.31, "asymmetry": 0.02}, "In1": {"Vzz_1e21_V_per_m2": 12.6, "asymmetry": 0.93, "Vzz_axis": "at 68° to its shortest bond (to In)", "isotope": "115In", "quadrupole_coupling_size_MHz": 235, "highest_NQR_line_MHz": 36.2}, "In2": {"Vzz_1e21_V_per_m2": 14.0, "asymmetry": 0.1, "Vzz_axis": "along b", "isotope": "115In", "quadrupole_coupling_size_MHz": 261, "highest_NQR_line_MHz": 43.4}, "In3": {"Vzz_1e21_V_per_m2": -9.78, "asymmetry": 0.16, "Vzz_axis": "along c", "isotope": "115In", "quadrupole_coupling_size_MHz": 182, "highest_NQR_line_MHz": 30.4}}}, "ground_state": {"method": "r²SCAN", "program": "dft", "energy_above_hull_meV_per_atom": 85, "magnetic_order": "none"}, "notes_on_the_results": {"notes": ["By Löwdin's projections, In1's p orbital along the axis of Vzz holds 0.54 electrons, and the two across it 0.65 each on average; In2's p orbital along the axis of Vzz holds 0.52 electrons, and the two across it 0.74 each on average; In3's p orbital along the axis of Vzz holds 0.69 electrons, and the two across it 0.57 each on average. These counts move charge from anions to cations, so they compare only between sites with like neighbours, and to about 0.03 electron. In our tests such counts followed large changes of a gradient, but not always those of about 10%.", "At La and Ag, a coarser mesh of k-points may change the gradient by up to a quarter, or by 0.04 × 10²¹ V/m² where it is small.", "Where the asymmetry is near 1, Vzz's sign and axis say little."]}, "run_times": {"this_property": ["r²SCAN single point with electric field gradients, 2 runs (8 atoms): 22 s (864 k-points) and 31 s (2,016 k-points) on 16 vCPUs (Intel Xeon).", "r²SCAN single point (8 atoms, 480 k-points): 20 s on 4 vCPUs (AMD EPYC).", "Together these used 15 vCPU-minutes."]}}